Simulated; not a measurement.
{"formula": "Sc3AlC", "space_group": "Pm-3m", "property": "Seebeck coefficient against doping and temperature", "of": {"carriers": "electrons"}, "method": {"name": "Boltzmann equation at a constant relaxation time, on HSE06's bands with spin–orbit coupling, as our own script fitted them to its levels and r²SCAN's", "program": "The DFT code and BoltzTraP2 26.3.1", "known_error": "In our tests on five undoped semimetals at 300 K, it had the wrong sign in two, and missed the measured coefficients by 8 to 79 μV/K, while it gave another, Fe₂VAl, a false gap of about 1 eV. In later tests with the DFT code on ScAs and WSi₂, whose bands overlap by over 1 eV, it had the right signs, and missed their small coefficients by up to 7 μV/K. Our only test on a doped crystal whose bands overlap by over 0.1 eV in r²SCAN was Cu₃SbSe₄, which is really a semiconductor, and there it missed measured coefficients by up to 370 μV/K."}, "notes": ["BoltzTraP2 interpolated the bands from 228 k-points that symmetry leaves distinct, and misses further points near the edges by about 2 meV.", "Each mass is that of one parabolic band with as many electrons and the same conductivity or Seebeck coefficient. Those are of the electrons alone, and count the undoped crystal's own among them.", "While one sign of carrier conducts, the coefficient depends on how the relaxation time changes with energy, and not on its length. The second set of values has scattering in proportion to the density of states, which in doped crystals missed measurements by more, nearly always falling short, and sometimes had the wrong sign. Among undoped semimetals it had the measured sign in CoSi, NbP, NbAs, TaAs and ScAs, but on r²SCAN's bands not in Fe₂VAl.", "Doping only moves the Fermi level in the static crystal's bands, which is crude at 10²¹ per cm³. Phonon drag and polarons are left out, and whether the crystal can be so doped or so heated isn't calculated."], "caution": "Some of these results are doubtful; see the notes after them.", "values": {"net_doping_per_cm3": [1e+18, 1e+19, 1e+20, 1e+21], "seebeck_coefficient_microvolt_per_K": {"300 K": [-30, -31, -35, -21], "600 K": [-34, -35, -42, -45], "900 K": [-26, -28, -37, -65]}, "seebeck_coefficient_with_scattering_by_density_of_states_microvolt_per_K": {"300 K": [13, 13, 9, -6], "600 K": [13, 13, 11, -10], "900 K": [8, 8, 7, -9]}, "conductivity_over_relaxation_time_1e18_per_ohm_m_s": {"300 K": [22, 22, 24, 43], "600 K": [24, 24, 25, 44], "900 K": [27, 27, 28, 44]}, "undoped_seebeck_coefficient_microvolt_per_K": {"300 K": -30, "600 K": -34, "900 K": -26}, "undoped_seebeck_coefficient_with_scattering_by_density_of_states_microvolt_per_K": {"300 K": 13, "600 K": 13, "900 K": 8}, "undoped_conductivity_over_relaxation_time_1e18_per_ohm_m_s": {"300 K": 22, "600 K": 24, "900 K": 27}, "undoped_carriers_of_each_sign_per_cm3": {"300 K": 1.4e+20, "600 K": 1.9e+20, "900 K": 2.6e+20}, "fermi_level_above_the_conduction_band_bottom_eV": {"300 K": [0.17, 0.17, 0.19, 0.35], "600 K": [0.16, 0.16, 0.18, 0.34], "900 K": [0.14, 0.15, 0.17, 0.33]}, "conductivity_mass_in_electron_masses": {"300 K": [0.3, 0.31, 0.34, 0.67], "600 K": [0.39, 0.39, 0.42, 0.68], "900 K": [0.49, 0.49, 0.51, 0.72]}, "seebeck_mass_in_electron_masses": {"300 K": [0.82, 0.83, 0.91, 0.77], "600 K": [0.84, 0.84, 0.87, 0.94], "900 K": [0.9, 0.9, 0.92, 1.0]}, "highest_power_factor_over_relaxation_time_1e10_W_per_m_K2_s": {"300 K": 3.4, "600 K": 9.0, "900 K": 18}, "doping_at_that_power_factor_per_cm3": {"300 K": 2e+20, "600 K": 1e+21, "900 K": 1e+21}, "seebeck_coefficient_at_that_power_factor_microvolt_per_K": {"300 K": -35, "600 K": -45, "900 K": -65}, "overlap_of_these_bands_eV": 0.35}, "structure": {"cell": {"a": 4.502}, "sites": [["Sc", "3c", 0, 0.5, 0.5], ["Al", "1a", 0, 0, 0], ["C", "1b", 0.5, 0.5, 0.5]], "relaxed_in": "r²SCAN", "starting_structure": "a calculated one from the Materials Project"}, "ground_state": {"method": "r²SCAN", "program": "dft", "energy_above_hull_meV_per_atom": 0, "magnetic_order": "none"}, "notes_on_the_results": {"notes": ["The bands are r²SCAN's, corrected by a fit to HSE06's own levels at 51 k-points. Near the edges the fit misses a point that is left out of it by about 4 meV, on average.", "The bands have an overlap of 0.35 eV, against an overlap of 0.22 eV in r²SCAN with spin–orbit coupling. A narrow gap or an overlap can change much with the method, and these results with it.", "Within 0.3 eV of their bottom, the conduction bands have minima at a point near k = (0.2, 0, 0) (6 valleys). Here k is in the reciprocal axes of the conventional cell. Valleys with a barrier of under 15 meV between them count as one.", "If the real crystal has a gap, even HSE06 may leave it too narrow or closed, since the structure was relaxed without one, which can move the bonds that set it.", "The undoped crystal's own electrons and holes change the coefficient by 10 μV/K or more up to 10²⁰ per cm³ at 300 K, up to 10²⁰ at 600 K and up to 10²¹ at 900 K, and the second set's often at heavier doping and lower temperature too. Those values hang on the overlap, and on giving electrons and holes the same relaxation time.", "The undoped values hang on the overlap, and the coefficient above all on the assumption that electrons and holes have the same relaxation time. At 300, 600 and 900 K the two sets disagree even in its sign, so the bands alone don't settle it.", "The highest power factor is sought among the dopings of 10¹⁷ to 10²¹ per cm³ that give the coefficient the carriers' own sign, and leave the Fermi level within 0.5 eV of the overlap. At 600 and 900 K it is still rising at one of those limits. At 300, 600 and 900 K its coefficient is under 100 μV/K in size, so the carriers' own conduction of heat would leave a poor thermoelectric."]}, "run_times": {"this_property": ["r²SCAN+SOC single point with band energies, 4 runs (5 atoms, 9×9×9 k-mesh): from 12 s (bands at 10 k-points) to 14 s (bands at 25 k-points) on 4 vCPUs (AMD EPYC), summing to 52 s.", "r²SCAN+SOC single point with band energies, 3 runs (5 atoms, 9×9×9 k-mesh): from 7 s (bands at 61 k-points) to 8 s (bands at 64 k-points) on 16 vCPUs (AMD EPYC), summing to 23 s.", "Gaussian-process model of a hybrid's correction to the bands, 3 runs: 1 to 2 s each on 4 vCPUs, summing to 4 s.", "HSE06+SOC single point with band energies, 2 runs (5 atoms, 5×5×5 k-mesh, light settings): 6.2 min (bands at 18 k-points) and 8.0 min (bands at 23 k-points) on 16 vCPUs (AMD EPYC).", "BoltzTraP2, band interpolation and Boltzmann transport (5 atoms, 5 bands, 228 irreducible k-points): 10 s on 4 vCPUs (Intel Xeon).", "BoltzTraP2, band interpolation and search for valleys (5 atoms, 5 bands, 228 irreducible k-points): 11 s on 4 vCPUs (Intel Xeon).", "Together these used 4.0 vCPU-hours."]}}